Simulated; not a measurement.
{"formula": "TiIr2", "space_group": "C2/m", "property": "orbital make-up of the electronic states", "method": {"name": "r²SCAN, with Löwdin's projections of the states", "program": "our DFT code", "known_error": "In our tests on 61 crystals, our DFT code and VASP agreed within 0.05 eV on a centre and 1 point on a share nine times in ten, but another choice of orbitals often changes a share by 10 to 60% of itself, and typically moves a centre by 0.1 eV, or by 0.3 for an early metal's d and 0.7 for a metal's p."}, "notes": ["Our DFT code projects the states on free atoms' orbitals, made orthogonal by Löwdin's method, and our own script averages over energy, so counts and shares are approximate.", "A shell's centre is the mean energy of the middle 80% of its filled states, over all its element's atoms, and its marks are the means around their 10% and 90% points. Its count includes its share of the bonds, so a formally empty shell has one too.", "Energies are from the Fermi level, and states are counted down to −12 eV, or −17 for Ti 3d. A shell may have gaps between its marks, so its centre is a mean and needn't be a level. Weight in a distant band can pull a mark far out, and the centre too.", "Densities of states are of both spins, and are converged to about 5%, except beside narrow peaks and in dips. Those at the Fermi level are averaged over about 0.1 eV, so beside a steep edge they take in its tail.", "The rest of the states lies in shells that aren't named, such as most elements' outer s, or in no orbital, as between the atoms. Most metals' empty p shells aren't projected on, so their neighbours' counts and shares take in part of that weight.", "These states are calculated without spin–orbit coupling, which would split Ir 5d."], "caution": "The crystal's structure or ground state is in some doubt; see the notes after the results.", "structure": {"cell": {"a": 8.587, "b": 3.896, "c": 5.409, "beta": 105.49}, "sites": [["Ti", "4i", 0.3505, 0, 0.1824], ["Ir", "2a", 0, 0, 0], ["Ir", "2c", 0, 0, 0.5], ["Ir", "4i", 0.3246, 0, 0.6719]], "relaxed_in": "r²SCAN", "starting_structure": "a calculated one from the Alexandria database"}, "values": {"filled_shells": {"Ti 3d": {"electrons_per_atom": 2.8, "centre_eV": -2.65, "lower_mark_eV": -5.6, "upper_mark_eV": -0.5}, "Ir 5d": {"electrons_per_atom": 7.9, "centre_eV": -3.38, "lower_mark_eV": -5.8, "upper_mark_eV": -1.0}}, "states_at_the_fermi_level_per_eV_per_atom": 0.46, "mean_states_per_eV_per_atom_in_ranges_from_the_fermi_level": {"−1.5 to 0 eV": 0.9, "−0.3 to 0 eV": 0.6, "0 to 0.3 eV": 0.42, "0 to 1.5 eV": 0.7}, "shares_at_the_fermi_level_percent": {"Ir 5d": 57, "Ti 3d": 29, "the rest": 15}, "states_at_the_fermi_level_per_eV_per_atom_of_its_element": {"Ti 3d": 0.39, "Ir 5d": 0.39}}, "ground_state": {"method": "r²SCAN", "program": "our DFT code", "energy_above_hull_meV_per_atom": 42, "magnetic_order": "none"}, "notes_on_the_results": {"notes": ["Within 1.5 eV of the Fermi level the density of states, per eV and atom and averaged over about 0.1 eV, is highest (1.36) at the lower end of that range. Within 1.5 eV of the Fermi level it is lowest (0.41) at +0.15 eV.", "The remaining notes are on the crystal's structure and ground state.", "Another structure of this formula, one built by analogy with a form of TaIr₂, in space group Cmmm, lies 41 meV per atom below the crystal."]}, "run_times": {"this_property": ["Our DFT code, r²SCAN single point with density of states (6 atoms, 700 k-points, 4,693-point k-mesh for the density of states): 25 s on 16 vCPUs (AMD EPYC)."]}}